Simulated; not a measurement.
{"material": "amorphous SiO₂/largely crystalline HfO₂ with an oxide layer of Tm, at 10.9×10¹⁴ cations/cm²", "family": "thinner and thicker dipole layers between amorphous silica and largely crystalline hafnia", "design": {"dopant": "Tm", "codopant": null, "share": 50, "cations": 12}, "added_cations_1e14_per_cm2": {"Tm": 10.88}, "method": "Learned potentials made this structure. NEP89 quenched the two films, and PET-MAD relaxed them, and then, with every mass set to 25 u, melted the middle of the stack at 5000 K, held it at 3200 K for 4.5 ps, cooled it to 1400 K in 9 ps and then to 100 K, and relaxed it. r²SCAN in our DFT code at 500 eV (PAW, Γ point, dipole correction) then relaxed it for up to 12 steps, towards 0.12 eV/Å. Atoms tagged 0 stayed where the potentials put them, and those tagged 2 moved as one body. The undoped stacks' and crystalline oxides' values were calculated beforehand in our DFT code, with the same PAW files. A threshold shift is the vacuum step of a blank, which is the same stack with a layer of HfO₂, less this stack's. The learned potential is poor for open 4f shells, so it melted Lu in place of Tm, and only the DFT relaxation tells the two apart. There Tm is trivalent, with its 4f electrons held in the core, so their levels are left out of the gap. The blank's layer has as many cations as this one. What HSE06 adds to the blank is taken from a blank with eight. No cell was tested for whether bonds still join the silica to the hafnia.", "check_against_measurements": "At this dose the method failed its check. With La, Al and Y, mean shifts from the blank were 0.37 V off, where predicting no shift gives 0.29, though the three came out in the measured order. From the stack with no layer, which wasn't the check's zero, they were 0.20 V off. The measured values were interpolated or scaled from other doses, and the other elements and quantities are unchecked at this one. No measured shift was compared for Tm.", "limits": "There is no silicon channel, gate metal or fixed charge, and the layer was put at the interface by hand. The potentials have no explicit long-range electrostatics. PET-MAD's energies favour large dipoles more than r²SCAN's do, so it probably exaggerates differences between layers. The slab's free faces can set its gap. The melt's height is fixed by an assumed volume for each oxide, which the added thickness mostly repeats.", "note": "This is one small glass. Its step scatters from glass to glass by 0.6 to 1.2 V, depending on the layer, so only the mean of many is a prediction. A state's shares are as our DFT code divides it among the atoms, and another division would give other shares.", "caution": "Some of these results are doubtful; see the notes after them.", "zero_of_the_shifts": "The blank only adds HfO₂ to HfO₂, which should shift nothing, yet its vacuum step lies 0.41 ± 0.05 V from that of the stack with no layer, for an unknown cause. So the zero of these shifts is unsure by about that much, and those from the blank were mostly more negative than the measured ones. This layer's mean shift is negative from the blank and positive from the stack with no layer, so the calculation doesn't show which way it moves a threshold.", "threshold_shift_of_all_cells_V": {"mean": -0.392, "standard_error": 0.08, "cells": 128, "mean_from_the_stack_with_no_layer": 0.018}, "r2SCAN": {"vacuum_step_hafnia_less_silica_eV": -2.705, "slab_gap_eV": 3.589, "highest_filled_state_shares": {"Si": 0.02, "O": 0.95, "Hf": 0.0, "Tm": 0.02}, "lowest_empty_state_shares": {"Si": 0.0, "O": 0.4, "Hf": 0.6, "Tm": 0.0}, "threshold_shift_V": 0.455, "largest_force_left_eV_per_angstrom": 1.515, "dopants": {"Tm": {"effective_coordination_number": 5.34, "oxygen_bond_angstrom": 2.212, "share_of_its_oxygens_on_Si": 0.54, "share_of_its_oxygens_on_Hf": 0.5}}, "Si_O_Si_bridges": 36, "oxygens_on_one_Si": 24, "O_O_bonds": 0}, "structure_from_the_learned_potentials": {"cell_angstrom": [10.5, 10.5, 30.0], "elements": "Si O O O O Si Si O O O Si O Si O O Si Si O Si Si O O O O O O O Si O O Si O O O O O O O Si O Si Si O O Si O Si O O O O Si O O O O Si O O O Si O O Si O O Si O O Si Si Si O Hf Hf O O O O O O O O Hf O Hf O O O O O Hf O Hf O Hf O O O O O Hf Hf O O Hf Hf O O O O O Hf Hf O O O O Hf Hf O O O O Hf Hf O O O O Hf Hf O O Hf Hf O Hf Hf O O O Hf O Tm O O Tm Tm Tm O O O Tm Tm Tm Tm O Tm O O O O O O Tm Tm Tm O O O O O O", "tags": "000001011011011100101010101100101100001101100101011011011110000110100100221222121111112221212121122121112212111222111122122112111222222112212211111111111111111111111111111111", "positions_angstrom": [[2.89, 8.423, 5.748], [7.888, 6.806, 6.097], [8.286, 2.009, 7.075], [9.665, 8.575, 5.6], [4.387, 8.602, 5.173], [7.831, 10.094, 11.038], [6.776, 9.222, 8.63], [4.34, 3.898, 9.396], [1.738, 6.937, 12.35], [8.072, 8.752, 7.766], [7.998, 1.456, 15.806], [10.207, 7.092, 10.342], [1.938, 3.24, 6.816], [6.359, 7.952, 9.557], [7.186, 3.447, 12.556], [9.442, 5.73, 9.836], [1.843, 8.073, 8.29], [3.144, 2.26, 6.336], [9.197, 6.787, 15.872], [1.388, 6.0, 6.29], [5.999, 2.204, 10.548], [4.971, 0.527, 5.583], [4.444, 1.284, 17.582], [1.742, 9.541, 5.391], [9.335, 6.61, 17.514], [8.966, 5.626, 8.285], [8.166, 5.638, 10.899], [1.985, 3.557, 12.467], [0.643, 9.047, 7.748], [0.4, 2.81, 6.511], [10.265, 0.913, 10.151], [2.182, 4.626, 6.053], [3.178, 4.254, 13.333], [0.622, 4.192, 13.091], [7.006, 9.18, 5.338], [5.868, 2.868, 6.028], [1.496, 6.551, 7.822], [10.315, 5.756, 5.993], [2.498, 0.886, 11.363], [10.243, 4.425, 10.198], [8.16, 8.385, 6.172], [6.525, 2.055, 12.054], [7.486, 0.746, 12.151], [10.125, 0.452, 6.121], [8.85, 5.644, 6.661], [3.238, 1.815, 10.23], [0.329, 9.528, 6.211], [1.959, 8.157, 9.909], [4.987, 1.571, 8.087], [9.303, 10.128, 10.41], [0.429, 8.946, 12.222], [9.874, 1.693, 7.092], [1.228, 0.382, 10.52], [3.236, 10.194, 12.101], [2.157, 7.042, 5.313], [5.431, 6.207, 12.855], [4.992, 6.845, 14.304], [2.22, 4.089, 10.96], [5.297, 5.555, 15.303], [5.635, 9.435, 7.503], [4.702, 1.822, 6.494], [6.578, 3.609, 8.389], [3.113, 8.473, 7.365], [0.942, 7.76, 11.18], [2.031, 1.947, 12.543], [1.97, 3.516, 8.4], [2.863, 3.331, 9.721], [10.328, 1.296, 8.577], [8.047, 4.34, 6.197], [5.458, 2.747, 9.148], [7.188, 3.207, 6.919], [5.518, 9.542, 5.89], [3.555, 2.162, 22.999], [0.054, 0.691, 24.392], [3.291, 10.112, 17.164], [7.051, 2.161, 23.004], [5.3, 4.648, 24.769], [5.306, 7.09, 24.82], [10.332, 3.805, 18.82], [5.307, 9.898, 24.765], [6.919, 0.178, 16.021], [8.931, 1.721, 17.116], [6.596, 6.525, 20.073], [3.414, 10.242, 20.835], [0.18, 6.443, 15.362], [0.081, 4.586, 20.684], [0.052, 4.689, 22.812], [0.049, 7.412, 23.007], [0.06, 9.94, 22.808], [1.903, 8.686, 21.191], [1.807, 9.895, 24.763], [5.31, 7.8, 19.11], [3.552, 4.69, 22.814], [3.363, 4.756, 20.511], [0.053, 2.164, 23.006], [7.213, 4.786, 20.651], [1.786, 0.716, 20.608], [3.553, 7.41, 23.009], [8.801, 4.649, 24.768], [2.161, 6.677, 17.516], [7.057, 7.408, 23.001], [3.011, 2.956, 16.923], [1.982, 7.718, 19.1], [5.949, 8.115, 14.631], [1.807, 1.837, 24.816], [3.556, 0.691, 24.39], [6.663, 8.625, 16.356], [8.799, 7.093, 24.827], [1.832, 3.591, 21.201], [7.294, 1.329, 19.68], [8.824, 3.314, 21.058], [3.559, 9.935, 22.809], [7.053, 5.942, 24.396], [8.801, 3.279, 23.294], [5.284, 3.852, 20.97], [8.184, 5.647, 15.364], [7.005, 9.089, 18.967], [9.965, 0.658, 19.289], [7.052, 0.693, 24.395], [8.802, 8.528, 23.292], [5.342, 8.79, 21.079], [1.8, 4.645, 24.768], [8.807, 9.902, 24.76], [1.443, 5.832, 19.956], [8.94, 2.294, 19.065], [1.802, 8.526, 23.292], [1.895, 1.332, 16.839], [6.614, 6.928, 17.51], [4.36, 3.024, 15.516], [5.301, 1.842, 24.822], [5.302, 3.281, 23.294], [5.306, 8.527, 23.293], [1.797, 7.087, 24.822], [7.054, 9.938, 22.811], [0.048, 5.941, 24.398], [6.878, 10.152, 20.699], [3.607, 10.195, 15.204], [1.804, 3.279, 23.292], [3.55, 5.94, 24.399], [0.054, 8.303, 19.463], [8.801, 1.841, 24.821], [7.054, 4.686, 22.813], [0.198, 9.915, 20.669], [7.141, 3.855, 18.765], [6.817, 4.891, 16.667], [7.017, 2.725, 15.576], [1.807, 4.23, 16.06], [0.188, 0.171, 16.614], [1.817, 5.756, 14.197], [8.575, 7.53, 19.358], [3.613, 3.704, 18.775], [5.057, 0.873, 20.688], [8.694, 9.117, 21.118], [5.248, 4.054, 13.702], [5.421, 2.348, 19.237], [0.654, 5.354, 17.379], [9.308, 3.833, 11.923], [9.004, 5.868, 20.614], [6.735, 7.042, 11.309], [9.094, 0.845, 14.789], [3.848, 6.575, 19.79], [3.434, 7.257, 14.412], [1.524, 9.323, 17.619], [8.677, 8.316, 15.515], [3.572, 9.156, 19.148], [5.138, 1.136, 15.088], [2.351, 9.045, 13.601], [9.464, 9.534, 13.66], [9.737, 1.999, 11.186], [4.886, 8.767, 17.201], [7.777, 8.773, 11.999], [5.304, 1.886, 13.121], [0.699, 9.662, 14.827], [6.917, 10.397, 9.725]]}, "structure_after_r2SCAN": {"cell_angstrom": [10.5, 10.5, 30.0], "elements": "Si O O O O Si Si O O O Si O Si O O Si Si O Si Si O O O O O O O Si O O Si O O O O O O O Si O Si Si O O Si O Si O O O O Si O O O O Si O O O Si O O Si O O Si O O Si Si Si O Hf Hf O O O O O O O O Hf O Hf O O O O O Hf O Hf O Hf O O O O O Hf Hf O O Hf Hf O O O O O Hf Hf O O O O Hf Hf O O O O Hf Hf O O O O Hf Hf O O Hf Hf O Hf Hf O O O Hf O Tm O O Tm Tm Tm O O O Tm Tm Tm Tm O Tm O O O O O O Tm Tm Tm O O O O O O", "tags": "000001011011011100101010101100101100001101100101011011011110000110100100221222121111112221212121122121112212111222111122122112111222222112212211111111111111111111111111111111", "positions_angstrom": [[2.89, 8.423, 5.748], [7.888, 6.806, 6.097], [8.286, 2.009, 7.075], [9.665, 8.575, 5.6], [4.387, 8.602, 5.173], [7.744, 10.176, 10.946], [6.776, 9.222, 8.63], [4.331, 3.967, 9.322], [1.607, 6.969, 12.358], [8.072, 8.752, 7.766], [7.624, 1.839, 15.523], [10.254, 7.072, 10.251], [1.938, 3.24, 6.816], [6.402, 8.045, 9.662], [7.23, 3.551, 12.51], [9.458, 5.709, 9.822], [1.843, 8.073, 8.29], [3.144, 2.26, 6.336], [9.136, 7.179, 15.851], [1.388, 6.0, 6.29], [6.091, 2.264, 10.412], [4.971, 0.527, 5.583], [3.996, 1.422, 17.725], [1.742, 9.541, 5.391], [9.076, 6.434, 17.358], [8.966, 5.626, 8.285], [8.251, 5.682, 10.964], [2.076, 3.697, 12.485], [0.643, 9.047, 7.748], [0.4, 2.81, 6.511], [10.363, 0.957, 10.159], [2.182, 4.626, 6.053], [3.247, 4.418, 13.323], [0.674, 4.256, 13.102], [7.006, 9.18, 5.338], [5.868, 2.868, 6.028], [1.496, 6.551, 7.822], [10.315, 5.756, 5.993], [2.585, 1.004, 11.418], [10.207, 4.354, 10.171], [8.16, 8.385, 6.172], [6.538, 2.234, 11.915], [7.45, 0.878, 12.046], [10.125, 0.452, 6.121], [8.85, 5.644, 6.661], [3.341, 1.914, 10.295], [0.329, 9.528, 6.211], [2.013, 8.154, 9.897], [4.987, 1.571, 8.087], [9.293, 10.257, 10.471], [0.469, 9.08, 12.006], [9.874, 1.693, 7.092], [1.36, 0.475, 10.494], [3.31, 10.367, 12.31], [2.157, 7.042, 5.313], [5.526, 6.27, 13.01], [4.94, 6.967, 14.382], [2.235, 4.17, 10.943], [5.207, 5.708, 15.433], [5.635, 9.435, 7.503], [4.702, 1.822, 6.494], [6.578, 3.609, 8.389], [3.113, 8.473, 7.365], [0.936, 7.781, 11.121], [2.085, 2.074, 12.565], [1.97, 3.516, 8.4], [2.879, 3.395, 9.714], [10.328, 1.296, 8.577], [8.047, 4.34, 6.197], [5.419, 2.791, 9.084], [7.188, 3.207, 6.919], [5.518, 9.542, 5.89], [3.293, 2.399, 22.792], [-0.208, 0.929, 24.185], [2.97, 10.3, 17.133], [6.788, 2.398, 22.796], [5.038, 4.886, 24.562], [5.044, 7.327, 24.613], [10.108, 3.875, 18.632], [5.044, 10.136, 24.558], [6.502, 0.571, 15.505], [8.437, 1.748, 16.969], [6.338, 6.75, 19.933], [3.135, 10.472, 20.614], [0.125, 6.831, 15.335], [-0.194, 4.741, 20.459], [-0.21, 4.927, 22.605], [-0.213, 7.65, 22.8], [-0.202, 10.178, 22.601], [1.637, 8.882, 20.999], [1.545, 10.133, 24.556], [5.039, 8.021, 18.95], [3.29, 4.927, 22.606], [3.131, 4.926, 20.245], [-0.209, 2.401, 22.799], [6.978, 5.008, 20.462], [1.48, 0.895, 20.438], [3.291, 7.648, 22.802], [8.539, 4.886, 24.56], [2.058, 6.938, 17.308], [6.795, 7.646, 22.794], [2.848, 2.945, 16.708], [1.709, 7.899, 18.916], [5.747, 8.376, 14.662], [1.545, 2.074, 24.608], [3.294, 0.928, 24.183], [6.532, 9.027, 16.336], [8.537, 7.331, 24.62], [1.579, 3.837, 21.001], [7.048, 1.588, 19.626], [8.58, 3.527, 20.884], [3.297, 10.173, 22.601], [6.791, 6.18, 24.189], [8.539, 3.516, 23.087], [5.025, 4.05, 20.782], [8.038, 6.314, 15.12], [6.746, 9.386, 18.776], [9.668, 0.797, 19.098], [6.79, 0.931, 24.188], [8.54, 8.766, 23.084], [5.071, 9.003, 20.889], [1.538, 4.883, 24.561], [8.545, 10.139, 24.553], [1.161, 5.937, 19.592], [8.669, 2.436, 18.848], [1.54, 8.764, 23.084], [1.586, 1.453, 16.709], [6.512, 7.276, 17.452], [4.106, 2.644, 15.226], [5.039, 2.079, 24.615], [5.04, 3.518, 23.087], [5.044, 8.764, 23.086], [1.535, 7.325, 24.614], [6.791, 10.176, 22.604], [-0.214, 6.179, 24.19], [6.609, 10.373, 20.521], [3.11, 10.105, 15.166], [1.542, 3.516, 23.085], [3.288, 6.178, 24.192], [-0.238, 8.412, 19.299], [8.539, 2.079, 24.614], [6.792, 4.924, 22.606], [-0.095, 10.05, 20.451], [6.952, 4.061, 18.599], [6.964, 5.301, 16.619], [6.906, 3.281, 15.397], [1.694, 4.354, 15.952], [-0.2, 0.246, 16.382], [1.772, 5.817, 14.266], [8.261, 7.722, 19.073], [3.394, 3.919, 18.541], [4.797, 1.071, 20.549], [8.422, 9.292, 20.931], [5.342, 4.098, 13.88], [5.179, 2.566, 19.096], [0.588, 5.486, 17.323], [9.362, 3.883, 11.98], [8.767, 6.048, 20.332], [6.802, 7.094, 11.429], [8.826, 1.356, 14.533], [3.58, 6.774, 19.639], [3.361, 7.32, 14.331], [1.183, 9.524, 17.53], [8.676, 8.747, 16.133], [3.276, 9.279, 18.992], [4.569, 0.777, 14.289], [2.089, 9.018, 13.565], [9.544, 10.463, 12.971], [9.919, 1.912, 11.405], [4.735, 9.113, 17.119], [7.762, 8.941, 11.989], [5.2, 2.148, 12.792], [0.376, 9.98, 14.512], [6.938, 10.496, 9.594]]}, "notes_on_the_results": {"known_limit": "Where our DFT code holds a lanthanide's 4f shell in the core, it uses pslibrary's PAW files with an added f projector. That projector was set by agreement with VASP, so a repeat in VASP isn't wholly independent. "}, "run_times": ["melt and quench of 2 cells with the learned potential PET-MAD, 64 runs (174 atoms): 3,238 to 5,021 s each on 4 vCPUs (AMD EPYC).", "r²SCAN relaxation in our DFT code, 128 runs (174 atoms): 156 to 1,093 s each on 16 vCPUs (AMD EPYC, Intel Xeon).", "HSE06 single point in our DFT code, 4 runs (174 atoms): 609 to 1,750 s each on 16 vCPUs (AMD EPYC, Intel Xeon)."]}